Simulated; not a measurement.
{"formula": "Cu2O", "space_group": "Cmcm", "property": "effective masses", "method": {"name": "r²SCAN without spin–orbit coupling or phonons, as the bare bands' conductivity masses, averaged over each edge's carriers at 300 K", "program": "The DFT code and BoltzTraP2 26.3.1"}, "notes": ["A carrier's mass is the harmonic mean over directions.", "The distance to the next band is the least at one k-point, among the states within 0.1 eV of the edge.", "Coordinates of k are in the reciprocal axes of the conventional cell.", "The remaining notes are on the crystal's structure and ground state.", "r²SCAN binds monovalent Cu in oxides too weakly against divalent Cu and the metal, by about 0.1 eV for each Cu atom in our test against measurement. So it makes Cu₂O unstable against CuO and Cu, though the real one is stable.", "r²SCAN puts Cu's and Ag's filled d levels too high, so such a compound's gap is typically 0.8 to 1.5 eV too narrow, and can close."], "caution": "Some of these results are doubtful; see the notes after them.", "structure": {"cell": {"a": 3.692, "b": 7.215, "c": 5.888}, "sites": [["Cu", "4a", 0, 0, 0], ["Cu", "4c", 0, 0.311, 0.25], ["O", "4c", 0, 0.8437, 0.25]], "relaxed_in": "r²SCAN", "starting_structure": "a calculated one from the Open Quantum Materials Database"}, "values": {"electron_mass_mₑ": 1.2, "electron_masses_by_direction_mₑ": {"along a": 0.77, "along c": 1.1, "along b": 3.5}, "electron_density_of_states_mass_mₑ": 1.8, "effective_density_of_conduction_states_at_300_K_per_cm3": 6.2e+19, "conduction_bottom_at": "Γ", "distance_to_the_next_conduction_band_eV": 1.12, "hole_mass_mₑ": 1.2, "hole_masses_by_direction_mₑ": {"along b": 0.72, "along a": 1.4, "along c": 2.2}, "hole_density_of_states_mass_mₑ": 3.5, "effective_density_of_valence_states_at_300_K_per_cm3": 1.6e+20, "valence_top_at": "zone-boundary point k = (0.5, 0.5, 0)", "distance_to_the_next_valence_band_eV": 0.22}, "measured": ["Measured on Cu2O (cuprite, Pn-3m): electron mass 0.99 m_e.", "Measured on Cu2O (cuprite, Pn-3m): electron mass 0.985 m_e (time-resolved cyclotron resonance).", "Measured on Cu2O (cuprite, Pn-3m): electron mass 0.99 m_e (polaron mass, uncorrected).", "Measured on Cu2O (Pn-3m): electron mass 1 m_e.", "Measured on Cu2O (Pn-3m): electron mass 0.96 m_e.", "Measured on Cu2O (phase not stated): electron mass 0.99 m_e (Γ6+ conduction band).", "Measured on Cu2O (Pn-3m): electron mass 0.99 m_e.", "Measured on Cu2O (phase not stated): electron mass 0.99 m_e (smallest effective mass).", "Measured on Cu2O (cuprite, Pn-3m): hole mass 0.7 m_e (single crystal, 1.2 K, magneto-absorption up to 32 T with exciton level fit).", "Measured on Cu2O (cuprite, Pn-3m): hole mass 0.66 m_e (cyclotron resonance).", "Measured on Cu2O (Pn-3m): hole mass 0.56 m_e.", "Measured on Cu2O (phase not stated): hole mass 0.7 m_e (yellow exciton series valence band).", "Measured on Cu2O (phase not stated): hole mass 0.69 m_e (Γ7+ valence band).", "Measured on Cu2O (phase not stated): hole mass 0.69 m_e (split-off)."], "ground_state": {"method": "r²SCAN", "program": "dft", "energy_above_hull_meV_per_atom": 120, "magnetic_order": "none"}, "notes_on_the_results": {"notes": ["The gap of these bands, 0.72 eV, is well under HSE06's with spin–orbit coupling, 1.89, so their edges may be other states than the real ones, or have other shapes.", "The remaining notes are on the crystal's structure and ground state.", "Another structure of this formula, a measured one (COD 9007497) in space group Pn-3m, lies 93 meV per atom below the crystal."], "on_the_method": {"known_error": "These bands' gap is far from HSE06's, which our tests don't cover, and a light band's mass can then be off by a factor of two or more."}}, "run_times": {"this_property": ["r²SCAN single point with band energies, 6 runs (6 atoms, 400 k-points): from 5 s (bands at 1 k-point) to 23 s (bands at 144 k-points) on 4 vCPUs, summing to 69 s.", "BoltzTraP2, band interpolation and Boltzmann transport (6 atoms, 3 bands, 650 irreducible k-points): 12 s on 4 vCPUs (AMD EPYC).", "Together these used 5.4 vCPU-minutes."]}}